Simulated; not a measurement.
{"step": "MoO2Cl2* → MoOCl2* + O*", "covered_by": "Si*, 6 in the cell, or 5.4 a nm²", "face": "Mo(321)", "about": "Part of a network of reactions for the thermal atomic layer deposition of Mo on itself. The slab was cut from the crystal at rev-vdW-DF2's lattice (a = 3.149 Å), and is 8.2 Å thick, with its lowest 45% of atoms held. It has narrow (110) terraces, between close-packed steps. In rev-vdW-DF2's tests of this slab with Cl, CO and an adatom, a finer k-mesh than the energies' moved an energy of adsorption by up to 0.02 eV (0.9%), a wider cell (where the site was the same) by 0.010 eV (0.5%), and more held layers by 0.007 eV (0.4%), where the percentages are of those energies' mean size.", "method": "Plane-wave PAW DFT in our DFT code. rev-vdW-DF2 made the structures and vibrations, from starts that learned potentials proposed, and r²SCAN+rVV10, optB88-vdW and RPBE are single points on those structures. optB88-vdW is close kin to rev-vdW-DF2, so their agreement shows little. RPBE has no dispersion, so it binds large fragments too weakly, to the slab and to each other. A star marks what is adsorbed. Energies are electronic, with no zero-point energy unless they say so. PET-MAD ran with D3 dispersion. The slab is Mo66, with its lowest 30 atoms held, in a cell of 1.11 nm² by 25 Å, with a dipole correction. Its k-mesh is 2×2 shifted for structures and 3×3 for energies, which are extrapolated from a Gaussian smearing of 0.2 eV. Each energy had a search for lower electronic states. rev-vdW-DF2's also tested for a magnet, and the other methods have spin only where it found one. In a bond or a structure the slab's atoms are marked (s) and the layer's (l), and z is from the slab's highest atom under the layer alone. Atoms count as bonded within 1.22 times the sum of their covalent radii plus 0.1 Å, and hollows of different stacking aren't told apart. Wavenumbers are with the slab held still, so by the reduced mass the stretch of a bond to one of its atoms is too low, by up to about half where that atom is much the lighter. The layer is held still too, so the stretch of a heavy atom's bond to one of its light atoms can be several times too low. The layer serves as the surface. Its atoms stay near their places in the lowest arrangement found in which all touch the slab, and none of the slab's moves by over about 1.8 Å. Each energy is taken against that layer alone. Whatever the equation names is added to the whole layer. Whether such a layer would form, or last at a process's temperature, isn't tested here. Each reactant and product is at its lowest found, in a cell of its own with the whole layer.", "the_layer_alone_in_rev-vdW-DF2": {"copies_by_their_bonds": {"Si to 6 Mo": 6}, "contacts_of_bonding_length_between_copies": {"Si–Si": 6}}, "search": "The learned potential PET-MAD began 18 scans and 40 guesses with the bonds half made, and refined the lowest. DFT tried 3 of its lowest paths, and a lower one may exist. Moves between sites are taken to be faster than the step.", "known_errors": ["Against 15 barriers of small molecules on Ru, Rh, Ir and NiAl, derived from measurements (three are those of functionals that match molecular beams, one of them RPBE), the mean absolute error was 0.41 eV (46% of the mean size) in rev-vdW-DF2, 0.50 (55%) in r²SCAN+rVV10, 0.35 (39%) in optB88-vdW and 0.16 (18%) in RPBE. On average rev-vdW-DF2 put the 7 from the gas 0.56 eV (77%) too low, the 5 splittings on the surface 0.29 eV (31%) too low and the 3 recombinations 0.28 eV (22%) too high. In rev-vdW-DF2, 29 differences between them of over 0.2 eV (0.87 on average) were 58% off, and 86% had the right sign. So rev-vdW-DF2 missed our pass mark (0.2 eV and 25%, with differences under 50% off and 85% right in sign). RPBE met it. Trends between faces are barely tested. No measured case had a halogen, a precursor or a large ligand, or was on Mo or a silicide.", "In all 26 whole reactions that were checked against tabulated enthalpies (of metal halides, carbonyls and RuO₄), all four methods put the way from the gaseous precursor to the film too far uphill, by a mean 1.6 to 1.9 eV a molecule (47% to 57% of the mean size). Their spread doesn't show this error, and how it's shared among the steps is unknown.", "That check is of clean faces. Among spectators only two values were checked, water's binding among O on Ru and CO's barrier to burning among O on Rh (with 0.44 of a layer, against the measured 0.5), and the mean absolute error was 0.18 eV (20% of the mean size) in rev-vdW-DF2, 0.33 (37%) in r²SCAN+rVV10, 0.18 (21%) in optB88-vdW and 0.27 (30%) in RPBE. These are too few for a pass.", "A lower arrangement may exist. A fragment that is no step's reactant has seldom had such a start.", "Of 161 random states and tops on covered faces, a search twice as long from another seed found one lower by over 0.1 eV for 29 (18%), by 1.12 eV at most, and only a higher one for 25. It found one for 1 of the 2 that had none.", "In 14 random cases with no spin in the narrower cells, VASP's r²SCAN+rVV10 gave the saddles' heights over their two ends within 0.008 eV of this program's on average (1.0% of their mean size), and 0.04 eV at worst."], "outcome": "The top is a saddle that was converged on DFT's forces, with a negative curvature along its mode. DFT relaxations from its two sides gave the structures before and after it. Those could stop at 0.05 eV/Å, so either may be a shelf and no true minimum.", "top_above_the_reactants_eV": {"covered": {"rev-vdW-DF2": 0.33, "r²SCAN+rVV10": 0.42, "optB88-vdW": 0.35, "RPBE": 0.45, "range": "0.12 eV, 31% of their mean size (0.09 eV without RPBE)"}, "clean": {"rev-vdW-DF2": 0.28, "r²SCAN+rVV10": 0.25, "optB88-vdW": 0.29, "RPBE": 0.3}}, "top_above_the_free_molecule_eV": {"covered": {"rev-vdW-DF2": -3.56, "r²SCAN+rVV10": -3.93, "optB88-vdW": -3.53, "RPBE": -1.57, "range": "2.36 eV, 75% of their mean size (0.40 eV without RPBE)", "signs": "agree"}, "clean": {"rev-vdW-DF2": -5.89, "r²SCAN+rVV10": -6.57, "optB88-vdW": -5.8, "RPBE": -3.85}}, "rise_of_the_top_from_the_clean_face_eV": {"rev-vdW-DF2": 2.33, "r²SCAN+rVV10": 2.63, "optB88-vdW": 2.28, "RPBE": 2.28, "range": "0.35 eV, 15% of their mean size (0.35 eV without RPBE)", "signs": "agree"}, "rates": {"about": "By transition-state theory, at kT/h over the highest in free energy of the top and the two sides, with no tunnelling, diffusion or count of equivalent paths. Where two fragments meet, a constant is per site, and is to be multiplied by both coverages. The adsorbate's atoms vibrate harmonically on a rigid slab, with imaginary modes and those under 50 cm⁻¹ raised to that, which understates the entropy of what is loosely bound. They leave out the layer's own vibrations and the entropy of its arrangements. The products apart have no energy here, so no rise to them is counted.", "°C": [200, 300, 400], "forward": {"rev-vdW-DF2_zero_point_change_to_the_top_eV": -0.02, "rev-vdW-DF2_prefactor_over_the_top_at_300_°C_per_s": "2.0e+12", "log10_rate_constant_per_s": {"rev-vdW-DF2": [9.0, 9.6, 10.0], "r²SCAN+rVV10": [8.0, 8.8, 9.3], "optB88-vdW": [8.7, 9.4, 9.8], "RPBE": [7.7, 8.5, 9.1], "range": [1.3, 1.1, 0.9], "range_without_RPBE": [1.0, 0.8, 0.7]}}, "from_the_gas": {"about": "Of an ideal gas that is trapped at every collision, and then either leaves or takes this step, on 15 sites a nm².", "collisions_per_site_and_s_at_10_Pa": [5700.0, 5200.0, 4800.0], "log10_chance_per_collision": {"rev-vdW-DF2": [0.0, 0.0, 0.0], "r²SCAN+rVV10": [0.0, 0.0, 0.0], "optB88-vdW": [0.0, 0.0, 0.0], "RPBE": [0.0, 0.0, 0.0], "range": [0.0, 0.0, 0.0], "range_without_RPBE": [0.0, 0.0, 0.0]}}}, "in_rev-vdW-DF2": {"apart": {"MoO2Cl2*": "Mo to 4 Mo and 2 Si; Cl to 1 Mo (×2); O to 1 Si (×2)"}, "along_the_path": {"before": {"eV_against_the_top_on_the_structures_mesh": -0.1, "parting_Mo1–O5_Å": 2.14, "bonded": "Mo to 4 Mo and 1 Si; Cl to 1 Mo (×2); O to 1 Si; O to 3 Mo"}, "top": {"eV_against_the_top_on_the_structures_mesh": 0.0, "parting_Mo1–O5_Å": 2.51, "bonded": "Mo to 4 Mo and 1 Si; Cl to 1 Mo (×2); O to 1 Si; O to 3 Mo"}, "after": {"eV_against_the_top_on_the_structures_mesh": -0.58, "parting_Mo1–O5_Å": 3.81, "bonded": "Mo to 3 Mo and 2 Si; Cl to 2 Mo (×2); O to 1 Si; O to 3 Mo"}}, "at_the_top": {"bonds_to_the_slab_Å": {"Mo1–Mo(s)": [2.58, 2.74, 3.09, 3.17], "Mo1–Si(l)": [2.94], "Cl2–Mo(s)": [2.55], "Cl3–Mo(s)": [2.56], "O4–Si(l)": [1.69], "O5–Mo(s)": [2.05, 2.07, 2.09]}, "own_bonds_Å": {"Mo1–Cl2": 2.42, "Mo1–Cl3": 2.39, "Mo1–O4": 1.91, "Mo1–O5": 2.51}, "bader_charge_e": -2.29, "bader_charges_e": {"Mo1": 1.16, "Cl2": -0.51, "Cl3": -0.55, "O4": -1.31, "O5": -1.08}, "work_function_eV": {"the_layer_alone": 4.76, "with_it": 4.97}, "wavenumbers_cm-1": "93i 88 111 153 156 175 188 201 265 278 310 442 462 545 560", "structure_Å": "Mo1 0.00 0.00 1.74; Cl2 1.91 1.02 2.82; Cl3 -1.04 2.06 2.36; O4 -0.62 -1.74 2.24; O5 2.13 -1.08 0.98; Mo(s) -0.89 0.16 -0.69; Mo(s) 1.09 -1.80 -0.63; Mo(s) 0.02 2.61 0.09; Mo(s) 2.15 0.87 0.29; Si(l) -1.04 -2.61 0.86; Mo(s) 4.01 -1.19 0.05"}}, "doubts": ["Some of these results are doubtful; see the notes after them."], "notes_on_the_results": {"doubts": ["On PET-MAD 42 of 112 starts of MoO2Cl2* broke up, so it may split as it lands. Its state is only the lowest that stayed whole.", "In rev-vdW-DF2 2 of 5 starts of MoO2Cl2* on the clean face didn't stay as they were. The lowest of those became MoO2Cl* + Cl*, 0.04 eV above the given state, which may be short-lived.", "On PET-MAD 71 of 112 starts of MoO2Cl2* on the clean face broke up, so it may split as it lands. Its state is only the lowest that stayed whole."]}, "run_times": ["a search for a fragment's layers with the learned potential PET-MAD (92 atoms): 1,812 s on 16 vCPUs (AMD EPYC).", "anneals by molecular dynamics, and relaxations with a learned potential, and not DFT (72 atoms): 118 s on one shared H100.", "relaxations with a learned potential, and not DFT (72 atoms): 1 s on one shared H100.", "rev-vdW-DF2 relaxation of a slab in our DFT code, 3 runs (72 atoms): 75 to 104 s each on 16 vCPUs (AMD EPYC, Intel Xeon).", "rev-vdW-DF2 single point on a slab in our DFT code, with a search for lower electronic states, 3 runs (72 to 77 atoms): 23 to 477 s each on 16 vCPUs (AMD EPYC, Intel Xeon).", "a search for a fragment's poses with the learned potential PET-MAD (77 atoms): 1,205 s on 16 vCPUs (AMD EPYC).", "a search for a step's saddles with the learned potential PET-MAD (77 atoms): 532 s on 16 vCPUs (Intel Xeon).", "rev-vdW-DF2 search for a saddle and its ends in our DFT code, with the learned potential PET-MAD choosing the steps (77 atoms): 1,680 s on 16 vCPUs (Intel Xeon).", "r²SCAN+rVV10 single point on a slab in our DFT code, with a search for lower electronic states, 2 runs (72 to 77 atoms): 201 to 443 s each on 16 vCPUs (AMD EPYC, Intel Xeon).", "optB88-vdW single point on a slab in our DFT code, with a search for lower electronic states, 2 runs (72 to 77 atoms): 59 to 120 s each on 16 vCPUs (Intel Xeon).", "RPBE single point on a slab in our DFT code, with a search for lower electronic states, 2 runs (72 to 77 atoms): 52 to 57 s each on 16 vCPUs (AMD EPYC).", "rev-vdW-DF2 force constants of an adsorbate by finite differences in our DFT code (77 atoms): 1,013 s on 16 vCPUs (Intel Xeon)."]}